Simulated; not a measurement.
{"property": "core-level binding energies and their shifts (XPS)", "surface": "bare Cu(111)", "species": "SiMe2(NMe2)2 (bis(dimethylamino)dimethylsilane), adsorbed whole. 2 of its N are each bonded to 1 Cu of the surface.", "structure_from": "r²SCAN+rVV10 in our DFT code relaxed it, after a search with a learned potential. It's the lowest structure found in which the adsorbate stays whole, and its reactions, which may lead lower, weren't searched for. In that functional it lies at -1.15 eV from the clean slab and the free adsorbate.", "series": ["Core levels after adsorption of SiMe2(NMe2)2 on the close-packed faces of bare metals, changing the metal", "Core levels after adsorption of SiMe2(NMe2)2 on the metals, nitrides and oxides that meet in selective deposition, changing the surface"], "slab": "The slab was cut from the bulk crystal, with 4 atomic layers. The lowest 2 are held at the bulk's places. Here its cell has 64 Cu, Si, 6 C, 18 H and 2 N in all, on 0.88 nm², which makes 1.14 of the added species per nm².", "definition": "A binding energy is the energy that takes one electron out of that atom's core shell, with the other electrons relaxed and the nuclei held, as in the main line of an X-ray photoelectron spectrum (XPS). It counts from the Fermi level. For a shift from a gas, the clean face's work function is added. A shift is this line less the other, so that a positive one is a higher binding energy. Its initial-state part is the change in the depth of the shell's Kohn–Sham level without a hole, and its final-state part is the rest, which is negative where the hole is better screened. Satellites, multiplets and vibrations are left out.", "method": "Plane-wave PAW DFT in VASP 6.6.1, in r²SCAN, RPBE and PBEsol, all on that one structure, with a cutoff of 450 eV, real-space projectors, Gaussian smearing of 0.15 eV, a shifted 4×4 mesh, and the Coulomb kernel cut off across the vacuum. The PAW files are Cu, Si_GW, C, H and N_GW. Each energy is the difference of two self-consistent total energies, with and without the hole (ΔSCF). The hole is spherical and has no spin, and the rest of the core is frozen. The runs have no spin. The electron goes to the Fermi level. Our own classical correction, for a charge and its mirror image with the calculated dipole, takes out the repulsion of the hole's periodic images. Charges are Bader's, from critic2, and count the hole's own. They're only a rough guide to a shift, since a hole makes its atom's basin swell, and the border between two atoms of one element moves easily. So a species' gain of Bader electrons overstates what the hole draws from the slab, most of all where its atom is bonded to the surface. A bond here is a distance within about 0.4 Å of the sum of two covalent radii.", "scale": "The calculation gives only differences, so each functional is made to match one measured line of each element, which no shift depends on: Si 2p3/2 at 107.1 eV in SiH4 gas (our estimate from the 107.3 eV that Ozaki et al., 2016 give for Si 2p, which we take for the doublet's centre); N 1s at 405.52 eV in NH3 gas (as given by Jana and Herbert, 2023); C 1s at 290.84 eV in CH4 gas (as given by Wang and Chong, 2025); Cu 2p3/2 at 932.7 eV from the Fermi level in copper (as given by the X-Ray Data Booklet).", "known_errors": "Our lab check was on faces of metals, clean and with atoms or small molecules. r²SCAN missed 19 measured shifts of the substrate's own top atoms by 0.07 eV on average, or 20% of their mean size (RPBE by 0.06 eV and PBEsol by 0.06 eV), and by 0.1 at most, and had the right sign in 15 of the 15 of 0.2 eV or more. It missed 34 binding energies by 0.20 eV on average, or 0.05% (RPBE by 0.26 eV and PBEsol by 0.27 eV), and by 0.7 at most. In a change of those from one species or surface to another it missed by 0.29 eV, or 23% of the changes' mean size. That met our own marks. It had no case like this one, with such a species on this sort of substrate, so these values' errors may be larger. On the molecules by which we chose the PAW files, r²SCAN's shifts differed on average from those of all-electron PySCF, whose whole core relaxes, by 0.18 eV for Si (7%; 6 molecules; 0.11 eV in the final-state part alone), 0.04 eV for N (1%; 8 molecules; 0.02 eV in the final-state part alone), 0.05 eV for C (1%; 10 molecules; 0.03 eV in the final-state part alone) and 0.09 eV for Cu (16%; 3 molecules; 0.10 eV in the final-state part alone). In tests on Al, Cu or Ru, a line moved by 0.02 eV on average and 0.07 at most with the holes twice as far apart, at the same coverage (6 holes, in PBEsol); by 0.01 eV on average and 0.02 at most with a finer k-mesh (6 holes, in PBEsol); by 0.04 eV on average and 0.14 at most with a cutoff of 600 eV and exact projectors (6 holes, in r²SCAN). At the top of a tall species the holes' distance moved one by 0.11 eV. No thicker slab of a metal was tested. No shift of a surface species from a free molecule was checked against measurements, and such a one also has the error of the face's vacuum level. The lines are for this coverage, and include the field of the species in the other cells. In three PBEsol tests outside metals, a quarter of the coverage moved a line by 0.14 to 0.37 eV, or 14 to 27% of the species' change to the vacuum level. A line also depends on its structure: bonds 0.02 Å shorter moved one molecule's Hf 4f by 0.22 eV.", "substrate": {"about": "Its own lines are of a hole in a supercell of 64 atoms of the bulk crystal, at the slab's calculated lattice. The scales' crystals have lattices of their own, so even a pure metal's line can differ a little from the one that sets its scale.", "binding_energy_eV": {"Cu 2p3/2": {"r²SCAN": 932.8, "RPBE": 932.81, "PBEsol": 932.81}}, "clean_face's_work_function_eV": {"r²SCAN": 4.85, "RPBE": 4.61, "PBEsol": 4.92}, "work_function_with_the_species_in_r²SCAN_eV": 2.98}, "lines": [{"line": "Si 2p3/2", "atom": "Si1", "which_is": "Si in SiMe2(NMe2)2, bonded to 2 N and 2 C", "atoms_like_it_with_itself": 1, "bond_lengths_ang": {"N": [1.78, 1.78], "C": [1.86, 1.87]}, "height_over_the_clean_face's_outermost_heavy_atom_ang": 3.3, "doubt": "With a hole in every cell the work function is under 2 eV, so the species probably draws too many electrons. In one such test, putting the holes twice as far apart cut those by 30%, and the line by 0.11 eV.", "binding_energy_eV": {"r²SCAN": 101.83, "RPBE": 101.79, "PBEsol": 101.66}, "shifts": [{"from": "free SiMe2(NMe2)2's Si bonded to 2 N and 2 C", "eV": {"r²SCAN": 0.74, "RPBE": 0.54, "PBEsol": 0.68}, "initial-state_part_in_r²SCAN_eV": 2.44, "final-state_part_in_r²SCAN_eV": -1.7}], "in_r²SCAN": {"bader_charge_without_and_with_the_hole_e": [2.91, 2.35], "species'_gain_of_bader_electrons_with_the_hole": 0.43, "correction_for_the_hole's_images_already_included_eV": -0.11}}, {"line": "N 1s", "atom": "N2", "which_is": "N in SiMe2(NMe2)2, bonded to 2 C and Si, and to Cu of the surface", "atoms_like_it_with_itself": 2, "bond_lengths_ang": {"C": [1.48, 1.48], "Si": [1.78], "surface Cu": [2.32]}, "height_over_the_clean_face's_outermost_heavy_atom_ang": 2.5, "doubt": "With a hole in every cell the work function is under 2 eV, so the species probably draws too many electrons. In one such test, putting the holes twice as far apart cut those by 30%, and the line by 0.11 eV.", "binding_energy_eV": {"r²SCAN": 399.41, "RPBE": 399.42, "PBEsol": 399.46}, "shifts": [{"from": "free SiMe2(NMe2)2's N bonded to 2 C and Si", "eV": {"r²SCAN": 0.61, "RPBE": 0.43, "PBEsol": 0.57}, "initial-state_part_in_r²SCAN_eV": 2.83, "final-state_part_in_r²SCAN_eV": -2.22}], "in_r²SCAN": {"bader_charge_without_and_with_the_hole_e": [-1.46, -1.31], "species'_gain_of_bader_electrons_with_the_hole": 0.4, "correction_for_the_hole's_images_already_included_eV": -0.07}}, {"line": "C 1s", "atom": "C3", "which_is": "C in SiMe2(NMe2)2, bonded to 3 H and N", "atoms_like_it_with_itself": 4, "bond_lengths_ang": {"H": [1.09, 1.1, 1.1], "N": [1.48]}, "height_over_the_clean_face's_outermost_heavy_atom_ang": 2.9, "doubt": "With a hole in every cell the work function is under 2 eV, so the species probably draws too many electrons. In one such test, putting the holes twice as far apart cut those by 30%, and the line by 0.11 eV.", "binding_energy_eV": {"r²SCAN": 285.91, "RPBE": 285.87, "PBEsol": 285.77}, "shifts": [{"from": "free SiMe2(NMe2)2's C bonded to 3 H and N", "eV": {"r²SCAN": -0.28, "RPBE": -0.48, "PBEsol": -0.33}, "initial-state_part_in_r²SCAN_eV": 1.91, "final-state_part_in_r²SCAN_eV": -2.19}], "in_r²SCAN": {"bader_charge_without_and_with_the_hole_e": [0.25, -0.81], "species'_gain_of_bader_electrons_with_the_hole": 0.43, "correction_for_the_hole's_images_already_included_eV": -0.06}}, {"line": "C 1s", "atom": "C4", "which_is": "C in SiMe2(NMe2)2, bonded to 3 H and Si", "atoms_like_it_with_itself": 2, "bond_lengths_ang": {"H": [1.09, 1.09, 1.1], "Si": [1.86]}, "height_over_the_clean_face's_outermost_heavy_atom_ang": 3.3, "doubt": "With a hole in every cell the work function is under 2 eV, so the species probably draws too many electrons. In one such test, putting the holes twice as far apart cut those by 30%, and the line by 0.11 eV.", "binding_energy_eV": {"r²SCAN": 284.73, "RPBE": 284.74, "PBEsol": 284.66}, "shifts": [{"from": "free SiMe2(NMe2)2's C bonded to 3 H and Si", "eV": {"r²SCAN": 0.0, "RPBE": -0.2, "PBEsol": -0.05}, "initial-state_part_in_r²SCAN_eV": 1.9, "final-state_part_in_r²SCAN_eV": -1.9}], "in_r²SCAN": {"bader_charge_without_and_with_the_hole_e": [-0.8, -1.46], "species'_gain_of_bader_electrons_with_the_hole": 0.43, "range_of_the_like_atoms'_initial-state_shifts_from_this_one_eV": [0.0, 0.18], "correction_for_the_hole's_images_already_included_eV": -0.09}}, {"line": "Cu 2p3/2", "atom": "Cu5", "which_is": "surface Cu bonded to 9 Cu, and to N of the species", "atoms_like_it_with_itself": 2, "bond_lengths_ang": {"Cu": "2.54 to 2.64", "species N": [2.32]}, "height_over_the_clean_face's_outermost_heavy_atom_ang": 0.2, "binding_energy_eV": {"r²SCAN": 932.45, "RPBE": 932.45, "PBEsol": 932.44}, "shifts": [{"from": "the substrate's own line", "eV": {"r²SCAN": -0.35, "RPBE": -0.36, "PBEsol": -0.37}, "initial-state_part_in_r²SCAN_eV": -0.39, "final-state_part_in_r²SCAN_eV": 0.04}], "in_r²SCAN": {"bader_charge_without_and_with_the_hole_e": [0.12, 0.61], "correction_for_the_hole's_images_already_included_eV": 0.0}}], "agreement_of_the_functionals": {"shifts_whose_sign_they_agree_on": 4, "shifts_whose_sign_they_disagree_on": 0, "other_shifts_within_0.1_eV_of_zero_in_one_or_more": 1, "their_mean_span": "0.16 eV, or 41% of the shifts' mean size"}, "clean_face's_top_atoms'_binding_energies_in_r²SCAN_eV": ["Cu bonded to 9 Cu, 0.0 Å deep: 932.48", "Cu bonded to 12 Cu, 2.0 Å deep: 932.77"], "structure": {"about": "In Å, with z along the outward normal. The atoms with lines are numbered, and the rest of the species and the slab's nearest atoms follow.", "cell_ang": [[10.07, 0.0, 0.0], [-5.035, 8.721, 0.0], [0.0, 0.0, 22.0]], "atoms": ["Si1 0.00 0.00 0.00", "N2 1.48 0.62 -0.78", "C3 -1.80 2.02 -0.39", "C4 -0.01 -1.86 0.01", "Cu5 1.27 0.56 -3.09", "H 0.87 -2.23 0.53", "H -0.89 -2.22 0.54", "H -0.01 -2.31 -0.99", "C 0.00 0.57 1.79", "H -0.88 0.18 2.31", "H 0.01 1.65 1.91", "H 0.88 0.17 2.31", "C -2.64 -0.21 -0.42", "N -1.47 0.63 -0.78", "H -3.54 0.21 -0.88", "H -2.52 -1.23 -0.79", "H -2.80 -0.24 0.67", "H -2.70 2.34 -0.94", "H -1.00 2.70 -0.65", "H -2.02 2.09 0.69", "C 2.64 -0.22 -0.42", "C 1.81 2.01 -0.39", "H 2.51 -1.24 -0.80", "H 2.80 -0.25 0.67", "H 3.54 0.19 -0.89", "H 1.01 2.70 -0.65", "H 2.71 2.32 -0.94", "H 2.03 2.08 0.68", "Cu -1.27 0.56 -3.09", "Cu 0.00 -1.63 -3.33", "Cu 2.51 -5.96 -3.34", "Cu 2.53 2.76 -3.34", "Cu 6.27 0.56 -3.34", "Cu 3.80 0.56 -3.34", "Cu 2.53 -1.64 -3.34", "Cu 0.00 2.78 -3.33", "Cu 2.51 7.08 -3.34", "Cu 0.01 1.26 -5.25", "Cu 2.50 1.27 -5.30", "Cu 1.27 -0.88 -5.30", "Cu 3.78 4.92 -3.31", "Cu 1.26 -3.80 -3.31", "Cu 0.00 -5.98 -3.31", "Cu 0.00 7.09 -3.32", "Cu 3.78 -3.79 -3.31", "Cu 1.26 4.93 -3.30"]}, "run_times": ["the ground state of a slab in VASP, in PBEsol and then RPBE and then r²SCAN (91 atoms): 1,786 s on 16 vCPUs (AMD EPYC).", "a core hole of a slab in VASP, in PBEsol and then RPBE and then r²SCAN, 5 runs (91 atoms): 1,494 to 2,764 s each on 16 vCPUs (AMD EPYC, Intel Xeon)."]}